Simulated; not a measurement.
{"formula": "ZnRuTaO6", "space_group": "P4_2nm", "property": "relaxed structure and formation energy", "method": {"name": "r²SCAN", "program": "dft", "known_error": "On oxides and halides in our tests, it missed measured formation enthalpies by 0.07 eV per atom and volumes by 1% on average. Its competing phases and elements may have used any of our builds. Put on one zero, their energies agreed within 0.13 meV per atom in nine of ten, but about one magnetic run in fifty ended in another state."}, "notes": ["A learned potential took the relaxation's first steps, and DFT finished it. No distortion of lower symmetry was looked for, except any that an order of spins or orbitals brings, so the crystal may be unstable against one.", "The values with spin–orbit coupling rest on a further run, with no atom moved and the spins started along c. All the others leave it out.", "The hull is built from a list of measured and predicted phases of these elements, in the same method. Most of those were relaxed by a learned potential and then loosely by DFT, which in a few left the potential's cell as it was.", "In our tests the cohesive energies of 22 transition metals missed by 0.4 eV per atom on average, and a compound carries its elements' errors in proportion.", "A label such as O1 counts that element's sites, in the structure's order.", "The formation energy is relative to hcp Zn, hcp Ru, bcc Ta and O₂ molecules.", "Our list of phases has no other structure of this formula, so none was compared.", "Its gap is called direct or indirect in the zone of the magnetic cell, which is twice as large as the crystal's primitive cell and folds its bands.", "The magnetic orders were compared without spin–orbit coupling, which is strong on Ru, and can change which is lowest.", "r²SCAN can choose the wrong magnetic order, or give one to a crystal that really has none."], "caution": "Some of these results are doubtful; see the notes after them.", "structure": {"cell": {"a": 4.683, "c": 9.098}, "sites": [["Zn", "2a", 0, 0, 0], ["Ru", "2a", 0, 0, 0.3326], ["Ta", "2a", 0, 0, 0.6694], ["O", "4c", 0.189, 0.189, 0.4976], ["O", "4c", 0.2, 0.2, 0.1774], ["O", "4c", 0.2069, 0.2069, 0.8237]], "relaxed_in": "r²SCAN", "before_relaxation": {"source": "a calculated one from the Alexandria database", "space_group": "P4_2nm", "cell": {"a": 4.748, "c": 9.206}, "sites": [["Zn", "2a", 0, 0, 0], ["Ru", "2a", 0, 0, 0.3326], ["Ta", "2a", 0, 0, 0.6697], ["O", "4c", 0.1884, 0.1884, 0.4983], ["O", "4c", 0.2008, 0.2008, 0.1768], ["O", "4c", 0.2067, 0.2067, 0.8222]]}}, "values": {"formation_energy_eV_per_atom": -1.961, "energy_above_hull_meV_per_atom": 33, "cohesive_energy_eV_per_atom": 5.6, "band_gap_eV": 0.87, "gap_is_direct": false, "least_direct_gap_eV": 0.95, "density_g_per_cm3": 7.38, "volume_Å3_per_atom": 11.09, "magnetic_order": "antiferromagnetic", "kind_of_order_is_decided_in_this_method": true, "net_moment_μB_per_formula_unit": 0.0, "formation_energy_with_spin_orbit_eV_per_atom": -1.96, "band_gap_with_spin_orbit_eV": 0.85, "dimensions_of_bonding": 3, "is_polar": true, "nearest_neighbours_Å": {"Ru–O": 1.94, "Ta–O": 1.96, "Zn–O": 2.06}, "neighbours": {"Zn": "6 O (2 at 2.06, 2 at 2.09 and 2 at 2.11 Å) [ZnO₆ octahedron, angles 79 to 100°]", "Ru": "6 O (4 at 1.94 and 2 at 1.95 Å) [RuO₆ octahedron, angles 80 to 97°]", "Ta": "6 O (2 at 1.96, 2 at 1.99 and 2 at 2.00 Å) [TaO₆ octahedron, angles 77 to 97°]", "O1": "1 Ru at 1.95 Å, 1 Ta at 2.00 Å and 1 Zn at 2.06 Å", "O2": "1 Ru at 1.94 Å, 1 Ta at 1.99 Å and 1 Zn at 2.09 Å", "O3": "1 Ru at 1.94 Å, 1 Ta at 1.96 Å and 1 Zn at 2.11 Å"}, "shortest_distances_of_other_pairs_Å": {"Zn–Ta": 3.01, "Zn–Ru": 3.03, "Ru–Ta": 3.06}, "lowest_mixture_of_other_formulas": [{"formula": "ZnRu2O6", "space_group": "P4_2/mnm", "share_of_atoms": 0.5, "formation_energy_eV_per_atom": -1.194, "structure_is_by_analogy": true}, {"formula": "ZnTa2O6", "space_group": "Pbcn", "share_of_atoms": 0.5, "formation_energy_eV_per_atom": -2.794, "structure_is_from": "the Materials Project"}], "energy_above_that_mixture_meV_per_atom": 33}, "notes_on_the_results": {"notes": ["Through its 6 O, Zn shares edges with 1 Ru and 1 Ta, and corners with 4 Ru and 4 Ta. Through its 6 O, Ru shares edges with 1 Zn and 1 Ta, and corners with 4 Zn and 4 Ta. Through its 6 O, Ta shares edges with 1 Zn and 1 Ru, and corners with 4 Zn and 4 Ru.", "Without a U, the gap in r²SCAN of a compound with moments on an open d shell can be several times too narrow."]}, "run_times": {"relaxation_and_ground_state": ["The learned potential PET-MAD, first guess at the structure, which DFT may not use (18 atoms): 22 s on 4 vCPUs (AMD EPYC).", "r²SCAN single point, 8 runs (18 atoms): from 12 s (100 k-points, light settings) to 36 s (192 k-points, spin-polarised) on 4 vCPUs (AMD EPYC), summing to 3.1 min.", "r²SCAN single point, 8 runs (spin-polarised): from 16 s (18 atoms, 256 k-points) to 29 s (36 atoms, 100 k-points) on 16 vCPUs (AMD EPYC), summing to 3.0 min.", "r²SCAN relaxation, 3 runs (spin-polarised): from 21 s (18 atoms, 100 k-points, 7 steps) to 32 s (36 atoms, 75 k-points, 6 steps) on 16 vCPUs (AMD EPYC), summing to 84 s.", "r²SCAN single point with band energies, 5 runs (36 atoms, spin-polarised): from 21 s (32 k-points, bands at 12 k-points) to 57 s (100 k-points, bands at 26 k-points) on 16 vCPUs (AMD EPYC), summing to 3.5 min.", "r²SCAN+SOC single point with band energies (36 atoms, 32 k-points, bands at 12 k-points): 46 s on 16 vCPUs (AMD EPYC).", "Together these used 2.5 vCPU-hours."]}}